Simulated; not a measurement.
{"formula": "RbBeRhSe3", "space_group": "Cmcm", "property": "orbital make-up of the electronic states", "method": {"name": "r²SCAN, with Löwdin's projections of the states", "program": "our DFT code", "known_error": "In our tests on 61 crystals, our DFT code and VASP agreed within 0.05 eV on a centre and 1 point on a share nine times in ten, but another choice of orbitals often changes a share by 10 to 60% of itself, and typically moves a centre by 0.1 eV, or by 0.3 for an early metal's d and 0.7 for a metal's p."}, "notes": ["Our DFT code projects the states on free atoms' orbitals, made orthogonal by Löwdin's method, and our own script averages over energy, so counts and shares are approximate.", "A shell's centre is the mean energy of the middle 80% of its filled states, over all its element's atoms, and its marks are the means around their 10% and 90% points. Its count includes its share of the bonds, so a formally empty shell has one too.", "Energies are from the valence-band top, and states are counted down to −12 eV, or −17 for Rb 4p and Se 4p. A shell may have gaps between its marks, so its centre is a mean and needn't be a level. Weight in a distant band can pull a mark far out, and the centre too.", "The shares of the highest filled and the lowest empty state are means over any states that are degenerate with them. Those within 0.3 eV can differ, since a flatter band nearby can outweigh that state.", "The rest of the states lies in shells that aren't named, such as most elements' outer s, or in no orbital, as between the atoms. Most metals' empty p shells aren't projected on, so their neighbours' counts and shares take in part of that weight.", "These states are calculated without spin–orbit coupling, which would split Rb 4p and Se 4p."], "values": {"filled_shells": {"Rb 4p": {"electrons_per_atom": 6.0, "centre_eV": -11.17, "lower_mark_eV": -11.5, "upper_mark_eV": -11.1}, "Rh 4d": {"electrons_per_atom": 8.0, "centre_eV": -2.0, "lower_mark_eV": -4.2, "upper_mark_eV": -0.3}, "Se 4p": {"electrons_per_atom": 4.5, "centre_eV": -2.66, "lower_mark_eV": -4.7, "upper_mark_eV": -0.5}}, "shares_within_0.3_eV_of_the_valence_band_top_percent": {"Se 4p": 56, "Rh 4d": 40, "the rest": 4}, "shares_within_0.3_eV_of_the_conduction_band_bottom_percent": {"Rh 4d": 50, "Se 4p": 39, "the rest": 11}, "shares_of_the_highest_filled_state_percent": {"Se 4p": 86, "Rh 4d": 12, "the rest": 3}, "shares_of_the_lowest_empty_state_percent": {"Rh 4d": 48, "Se 4p": 36, "the rest": 16}}, "structure": {"cell": {"a": 3.803, "b": 15.066, "c": 9.747}, "sites": [["Rb", "4c", 0, 0.2531, 0.25], ["Be", "4c", 0, 0.5326, 0.25], ["Rh", "4a", 0, 0, 0], ["Se", "4c", 0, 0.9449, 0.25], ["Se", "8f", 0, 0.3945, 0.5537]], "relaxed_in": "r²SCAN", "starting_structure": "a calculated one from the Open Quantum Materials Database"}, "ground_state": {"method": "r²SCAN", "program": "our DFT code", "energy_above_hull_meV_per_atom": 49, "magnetic_order": "none"}, "notes_on_the_results": {"notes": ["The highest energy at which Rb 4p holds most of the states is −10.99 eV, and the next band begins 5.00 eV above that.", "The remaining notes are on the crystal's structure and ground state.", "At its size, the gap in r²SCAN is typically 20 to 40% too narrow, by our tests, and can be under half the real one."]}, "run_times": {"this_property": ["Our DFT code, r²SCAN single point with density of states (12 atoms, 192 k-points, 1,350-point k-mesh for the density of states): 55 s on 16 vCPUs (Intel Xeon)."]}}